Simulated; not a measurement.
{"material": "amorphous Be₀.₈Si₀.₂O₁.₂ on Si", "family": "amorphous insulators on silicon, germanium and other cubic channels", "design": {"channel": "Si", "host": "Be", "guest": "Si", "share": 0.2, "nitrogen": 0}, "what": "one cell of amorphous Be₀.₈Si₀.₂O₁.₂", "formula": "Be52O78Si13", "method": "Quenched from the melt with the learned potential PET-MAD, which also gave the vibrations, and relaxed with its cell in r²SCAN (our DFT code). The gap with vibrations is from one snapshot, so its difference from the gap at rest is noisy. A gap is at Γ. It passes over one filled level for every 20 anions, and up to as many empty ones that are spread over fewer than ten atoms. The optical permittivity is from r²SCAN in VASP.", "check_against_measurements": {"summary": "This method failed its check, against internal photoemission from one group on 12 channels and photoemission from seven groups on silicon. Between channels, a change in the insulator's conduction edge over the channel's valence edge was 0.68 eV off (root mean square), where 0.5 was allowed and predicting no change gives 0.70. A change of insulator was 0.69 eV off for electrons, against 0.64, and 0.87 for holes, against 0.92. Without silica, both were about twice as far off as predicting no change. Against internal photoemission, the conduction edges of insulators other than silica lay 0.5 eV too low on silicon, on average, and 0.5 eV too high on germanium. Barriers for holes were 0.7 eV too high on average, and Al₂O₃'s and HfO₂'s on silicon 0.9 to 2.3 eV too high. Nine of the alloy channels weren't compared, SiGe among them. The channel's gap, which the barrier for electrons subtracts, is unchecked, as are the density, the permittivity and the bonds.", "properties": {}}, "caveats": ["By our own rule, a cell is partly crystallised if its cations' strongest Bragg peak is over half a perfect crystal's. Glassy ones have 0.15 to 0.4 of it, and some lie between.", "The hybrid's gaps of these glasses can miss those of real films by about 2 eV either way. Silica's is 9.9 eV against a measured 8.9 (Afanas'ev and Stesmans, 2000)."], "quench_ps": 13.8, "partly_crystallised": false, "density_g_cm3": 2.323, "optical_permittivity_zz": 2.479, "gap_ev": {"r2scan": 5.415, "hse06": 6.571, "dielectric_dependent_pbe0": 8.86, "dielectric_dependent_pbe0_with_vibrations": 8.563}, "cations": {"Be": {"anions_around": 3.462, "median_bond_angstrom": 1.595}, "Si": {"anions_around": 4.0, "median_bond_angstrom": 1.632}}, "largest_force_left_ev_angstrom": 0.05, "structure_from_learned_potential": {"lattice_angstrom": [[11.433, 0.0, 0.0], [0.0, 11.433, 0.0], [0.0, 0.0, 11.433]], "sites_fractional": [["O", 0.724, 0.1656, 0.5966], ["O", 0.1544, 0.1943, 0.1174], ["O", 0.2804, 0.2843, 0.3077], ["Be", 0.3313, 0.9169, 0.0712], ["O", 0.0666, 0.8185, 0.2297], ["O", 0.1303, 0.4585, 0.9469], ["Be", 0.7397, 0.4702, 0.1513], ["O", 0.719, 0.9027, 0.7118], ["O", 0.4829, 0.3115, 0.4211], ["Be", 0.0196, 0.0969, 0.6741], ["O", 0.9316, 0.8783, 0.8152], ["O", 0.344, 0.677, 0.8316], ["O", 0.1673, 0.4877, 0.4005], ["Be", 0.7072, 0.9068, 0.0563], ["O", 0.8858, 0.0806, 0.9272], ["O", 0.934, 0.9354, 0.0723], ["Be", 0.3752, 0.2088, 0.4004], ["Be", 0.3903, 0.7439, 0.4946], ["Be", 0.6514, 0.3702, 0.975], ["O", 0.4611, 0.6843, 0.2308], ["O", 0.5474, 0.3122, 0.2221], ["Si", 0.5022, 0.2324, 0.1104], ["Be", 0.0378, 0.1961, 0.1934], ["Be", 0.848, 0.932, 0.7165], ["Be", 0.4096, 0.808, 0.2752], ["O", 0.6738, 0.7942, 0.1281], ["O", 0.4085, 0.7653, 0.6273], ["O", 0.7629, 0.378, 0.0583], ["Be", 0.3447, 0.604, 0.1909], ["Be", 0.7993, 0.4933, 0.6244], ["Be", 0.5872, 0.6182, 0.9077], ["O", 0.3285, 0.9092, 0.7874], ["Be", 0.6523, 0.6472, 0.7032], ["O", 0.5078, 0.6642, 0.0024], ["Be", 0.8719, 0.2977, 0.0625], ["Be", 0.7085, 0.8214, 0.2641], ["O", 0.6029, 0.4737, 0.8891], ["Si", 0.0536, 0.4513, 0.4774], ["O", 0.5609, 0.5114, 0.3662], ["Be", 0.1832, 0.2188, 0.3774], ["Be", 0.8634, 0.0728, 0.0796], ["O", 0.8839, 0.7486, 0.4826], ["O", 0.6606, 0.1378, 0.3727], ["Be", 0.8791, 0.9366, 0.9347], ["O", 0.315, 0.1814, 0.6963], ["O", 0.2577, 0.1736, 0.4787], ["Be", 0.56, 0.6828, 0.1252], ["Be", 0.0444, 0.3885, 0.8825], ["Be", 0.0444, 0.9373, 0.5688], ["O", 0.634, 0.7147, 0.8216], ["Si", 0.7578, 0.6822, 0.4777], ["O", 0.0228, 0.4244, 0.7552], ["O", 0.1296, 0.0448, 0.6225], ["O", 0.0788, 0.6187, 0.0919], ["Be", 0.6412, 0.0431, 0.1991], ["O", 0.5685, 0.954, 0.5204], ["Be", 0.2434, 0.2893, 0.1746], ["Be", 0.8396, 0.0796, 0.5436], ["O", 0.2372, 0.6646, 0.2527], ["O", 0.2874, 0.0293, 0.0186], ["O", 0.1226, 0.7201, 0.4352], ["Si", 0.526, 0.4363, 0.7693], ["O", 0.913, 0.191, 0.1366], ["Si", 0.9341, 0.8423, 0.1789], ["Si", 0.2539, 0.1625, 0.0161], ["Si", 0.2807, 0.8046, 0.8627], ["Si", 0.73, 0.2778, 0.682], ["Be", 0.6905, 0.8353, 0.8284], ["Be", 0.4753, 0.4041, 0.3014], ["O", 0.6288, 0.9373, 0.2944], ["O", 0.7756, 0.4867, 0.2754], ["O", 0.7811, 0.9674, 0.4741], ["Be", 0.983, 0.3289, 0.6659], ["Si", 0.0284, 0.7835, 0.7714], ["Be", 0.4195, 0.6647, 0.7169], ["Be", 0.4411, 0.5863, 0.3503], ["Be", 0.4238, 0.9671, 0.4582], ["O", 0.7349, 0.0292, 0.1098], ["Be", 0.9738, 0.2633, 0.4194], ["Be", 0.7503, 0.2173, 0.4607], ["O", 0.0511, 0.8075, 0.6335], ["O", 0.7714, 0.5731, 0.7257], ["O", 0.0623, 0.2164, 0.3252], ["Be", 0.5946, 0.2573, 0.3479], ["O", 0.4236, 0.0775, 0.3673], ["O", 0.9791, 0.2031, 0.7417], ["O", 0.0243, 0.5626, 0.5692], ["O", 0.3436, 0.9843, 0.5721], ["O", 0.6989, 0.7043, 0.3486], ["O", 0.4044, 0.8419, 0.4046], ["Be", 0.5824, 0.4057, 0.4532], ["O", 0.75, 0.8865, 0.9348], ["O", 0.7753, 0.5417, 0.4995], ["Be", 0.3651, 0.8875, 0.6643], ["O", 0.8382, 0.3634, 0.6387], ["Be", 0.3759, 0.6658, 0.9773], ["Be", 0.7601, 0.6815, 0.0843], ["O", 0.9413, 0.4066, 0.4001], ["Be", 0.671, 0.5751, 0.2884], ["Be", 0.6499, 0.8692, 0.6003], ["O", 0.9466, 0.3046, 0.9416], ["O", 0.358, 0.2432, 0.0944], ["O", 0.6671, 0.73, 0.5791], ["Be", 0.9486, 0.6355, 0.0483], ["O", 0.7622, 0.2398, 0.8158], ["O", 0.9773, 0.6499, 0.7813], ["O", 0.1846, 0.4181, 0.17], ["O", 0.3536, 0.6269, 0.4458], ["O", 0.8456, 0.8743, 0.2839], ["Be", 0.3224, 0.2659, 0.7972], ["Be", 0.806, 0.4384, 0.394], ["O", 0.0617, 0.3272, 0.5498], ["Be", 0.886, 0.8853, 0.4188], ["O", 0.8802, 0.1787, 0.4597], ["O", 0.569, 0.2677, 0.9956], ["O", 0.2372, 0.2311, 0.8982], ["O", 0.613, 0.3593, 0.6803], ["Be", 0.8481, 0.61, 0.8317], ["O", 0.666, 0.587, 0.1392], ["O", 0.5185, 0.5663, 0.7032], ["O", 0.1393, 0.7915, 0.855], ["Be", 0.4327, 0.0278, 0.2434], ["Be", 0.0226, 0.7067, 0.5271], ["O", 0.3061, 0.5746, 0.0572], ["O", 0.0186, 0.9234, 0.4362], ["O", 0.9217, 0.0113, 0.6349], ["Be", 0.0862, 0.8288, 0.3695], ["O", 0.8871, 0.7145, 0.1389], ["O", 0.407, 0.3731, 0.7942], ["O", 0.3147, 0.8016, 0.0009], ["Si", 0.894, 0.2019, 0.8579], ["Si", 0.6538, 0.0025, 0.4188], ["Si", 0.2632, 0.1, 0.6005], ["Si", 0.1777, 0.5123, 0.0628], ["Be", 0.2224, 0.6323, 0.3911], ["Be", 0.2476, 0.428, 0.3001], ["O", 0.3878, 0.9124, 0.1921], ["O", 0.5216, 0.0981, 0.1597], ["O", 0.8413, 0.6182, 0.9658], ["O", 0.3719, 0.4863, 0.2705], ["Be", 0.0228, 0.5446, 0.7057], ["O", 0.6992, 0.3398, 0.4265], ["Be", 0.1305, 0.7028, 0.1895]]}, "structure_after_r2scan": {"lattice_angstrom": [[11.298, -0.061, 0.004], [-0.061, 11.286, 0.165], [0.004, 0.165, 11.671]], "sites_fractional": [["O", 0.7224, 0.163, 0.6002], ["O", 0.1512, 0.1962, 0.1159], ["O", 0.2758, 0.2822, 0.304], ["Be", 0.3292, 0.9196, 0.0704], ["O", 0.0673, 0.8198, 0.2332], ["O", 0.1267, 0.464, 0.9523], ["Be", 0.7411, 0.4656, 0.1591], ["O", 0.7191, 0.9031, 0.7086], ["O", 0.4778, 0.3094, 0.417], ["Be", 0.0199, 0.0955, 0.6734], ["O", 0.9343, 0.8771, 0.8129], ["O", 0.3534, 0.68, 0.8352], ["O", 0.1662, 0.487, 0.4003], ["Be", 0.7061, 0.9043, 0.0499], ["O", 0.8908, 0.0757, 0.9295], ["O", 0.9322, 0.9295, 0.0713], ["Be", 0.3706, 0.2083, 0.3964], ["Be", 0.3869, 0.742, 0.495], ["Be", 0.6529, 0.3762, 0.9789], ["O", 0.4617, 0.6871, 0.2307], ["O", 0.5459, 0.3134, 0.2224], ["Si", 0.5005, 0.2361, 0.1122], ["Be", 0.0346, 0.1933, 0.1903], ["Be", 0.8495, 0.9308, 0.7152], ["Be", 0.3996, 0.8066, 0.2764], ["O", 0.6746, 0.7944, 0.1294], ["O", 0.4034, 0.7633, 0.6252], ["O", 0.7655, 0.3814, 0.0615], ["Be", 0.3449, 0.6063, 0.1918], ["Be", 0.8019, 0.4927, 0.6285], ["Be", 0.5883, 0.6204, 0.9075], ["O", 0.3454, 0.9142, 0.7841], ["Be", 0.6549, 0.6466, 0.7029], ["O", 0.5145, 0.6653, 0.0049], ["Be", 0.8719, 0.2965, 0.0584], ["Be", 0.7086, 0.821, 0.2636], ["O", 0.6041, 0.4758, 0.889], ["Si", 0.0566, 0.448, 0.4845], ["O", 0.5605, 0.511, 0.3643], ["Be", 0.1779, 0.2165, 0.3758], ["Be", 0.8629, 0.0682, 0.0749], ["O", 0.8871, 0.7479, 0.4802], ["O", 0.6562, 0.1385, 0.3794], ["Be", 0.8808, 0.9321, 0.9324], ["O", 0.3104, 0.1842, 0.6955], ["O", 0.2545, 0.1764, 0.4779], ["Be", 0.5617, 0.6832, 0.1275], ["Be", 0.048, 0.3885, 0.8848], ["Be", 0.0458, 0.9383, 0.5654], ["O", 0.631, 0.7148, 0.8165], ["Si", 0.7586, 0.6816, 0.4778], ["O", 0.0283, 0.4236, 0.7594], ["O", 0.13, 0.0432, 0.6225], ["O", 0.0814, 0.6273, 0.0919], ["Be", 0.6353, 0.0351, 0.1885], ["O", 0.5655, 0.9491, 0.5155], ["Be", 0.24, 0.2917, 0.1736], ["Be", 0.8363, 0.0758, 0.5422], ["O", 0.2391, 0.669, 0.2541], ["O", 0.2868, 0.0344, 0.0173], ["O", 0.127, 0.7219, 0.4367], ["Si", 0.5281, 0.4352, 0.7715], ["O", 0.9104, 0.1871, 0.1334], ["Si", 0.9339, 0.8395, 0.1813], ["Si", 0.2508, 0.1683, 0.0156], ["Si", 0.2909, 0.8099, 0.8603], ["Si", 0.7313, 0.2732, 0.6853], ["Be", 0.6886, 0.8364, 0.8247], ["Be", 0.4733, 0.4042, 0.3], ["O", 0.6281, 0.9375, 0.2919], ["O", 0.7784, 0.4821, 0.2806], ["O", 0.779, 0.9621, 0.4723], ["Be", 0.9904, 0.3282, 0.6718], ["Si", 0.0338, 0.7847, 0.7683], ["Be", 0.4231, 0.6654, 0.7185], ["Be", 0.4414, 0.587, 0.349], ["Be", 0.4177, 0.9672, 0.4551], ["O", 0.7302, 0.0273, 0.1015], ["Be", 0.9616, 0.2597, 0.4031], ["Be", 0.7427, 0.2161, 0.4679], ["O", 0.0518, 0.8077, 0.6315], ["O", 0.7766, 0.5735, 0.7275], ["O", 0.0565, 0.2129, 0.3205], ["Be", 0.5905, 0.2553, 0.3482], ["O", 0.416, 0.0775, 0.3626], ["O", 0.9834, 0.1985, 0.7452], ["O", 0.0258, 0.5618, 0.5713], ["O", 0.3451, 0.9886, 0.5707], ["O", 0.7003, 0.7028, 0.3498], ["O", 0.3955, 0.8421, 0.4033], ["Be", 0.5774, 0.4042, 0.4513], ["O", 0.7484, 0.8837, 0.9308], ["O", 0.7753, 0.5397, 0.5036], ["Be", 0.3703, 0.8895, 0.6612], ["O", 0.8416, 0.3613, 0.6435], ["Be", 0.3813, 0.6694, 0.9794], ["Be", 0.7598, 0.6807, 0.0879], ["O", 0.9424, 0.4024, 0.4088], ["Be", 0.6737, 0.5729, 0.2901], ["Be", 0.6533, 0.8699, 0.5964], ["O", 0.9456, 0.3027, 0.9395], ["O", 0.3552, 0.2499, 0.0929], ["O", 0.6698, 0.7296, 0.5778], ["Be", 0.9492, 0.64, 0.0491], ["O", 0.7632, 0.2298, 0.8158], ["O", 0.9841, 0.6487, 0.7826], ["O", 0.1795, 0.4212, 0.1713], ["O", 0.3562, 0.6236, 0.4449], ["O", 0.8465, 0.8751, 0.2832], ["Be", 0.3178, 0.2665, 0.7954], ["Be", 0.8053, 0.4375, 0.4014], ["O", 0.0731, 0.3298, 0.5632], ["Be", 0.8881, 0.8854, 0.4164], ["O", 0.8737, 0.177, 0.4574], ["O", 0.5704, 0.2713, 0.0001], ["O", 0.2316, 0.2363, 0.8976], ["O", 0.6147, 0.3563, 0.688], ["Be", 0.8524, 0.6104, 0.8337], ["O", 0.6668, 0.584, 0.1451], ["O", 0.5201, 0.5653, 0.7016], ["O", 0.1482, 0.7994, 0.8462], ["Be", 0.4247, 0.0282, 0.2428], ["Be", 0.0254, 0.7057, 0.527], ["O", 0.3078, 0.5786, 0.0603], ["O", 0.0219, 0.9269, 0.4344], ["O", 0.9212, 0.0107, 0.6308], ["Be", 0.0902, 0.8322, 0.37], ["O", 0.8867, 0.7092, 0.1444], ["O", 0.4063, 0.3721, 0.7965], ["O", 0.3207, 0.807, 0.9969], ["Si", 0.8968, 0.1979, 0.8579], ["Si", 0.6513, 0.9991, 0.4148], ["Si", 0.263, 0.1031, 0.5997], ["Si", 0.1762, 0.5175, 0.0641], ["Be", 0.2233, 0.6319, 0.3915], ["Be", 0.243, 0.4285, 0.2995], ["O", 0.3781, 0.913, 0.1924], ["O", 0.517, 0.0987, 0.16], ["O", 0.8435, 0.6251, 0.9655], ["O", 0.3697, 0.4868, 0.2704], ["Be", 0.0265, 0.5444, 0.7061], ["O", 0.6956, 0.3405, 0.4336], ["Be", 0.1317, 0.7067, 0.1912]]}, "run_times": ["r²SCAN and HSE06 on the channel's crystal in our DFT code (8 atoms): 26 s on 16 vCPUs (Intel Xeon).", "melt, quench and vibrations of the glass with PET-MAD, 6 runs (143 atoms): 2,353 to 3,556 s each on 4 vCPUs (AMD EPYC).", "r²SCAN relaxation of the glass in our DFT code, 6 runs (143 atoms): 131 to 321 s each on 16 vCPUs (AMD EPYC, Intel Xeon).", "levels of the glass in our DFT code, once with HSE06 and twice with dielectric-dependent PBE0, 6 runs (143 atoms): 154 to 404 s each on 16 vCPUs (AMD EPYC, Intel Xeon).", "melt and quench of the insulator on the channel with PET-MAD, 10 runs (258 atoms): 730 to 1,785 s each on 16 vCPUs (AMD EPYC, Intel Xeon).", "r²SCAN relaxation of the stack in our DFT code, 10 runs (258 atoms): 112 to 504 s each on 16 vCPUs (AMD EPYC, Intel Xeon)."]}